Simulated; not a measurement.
{"formula": "Cs3ThBr7", "space_group": "Cm", "property": "relaxed structure and formation energy", "method": {"name": "r²SCAN+rVV10", "program": "our DFT code"}, "notes": ["The values with spin–orbit coupling rest on a further run, with no atom moved. All the others leave it out. In our tests on ThN and ThTe, the coupling raised the formation energy by 0.01 eV per atom in our DFT code, but by 0.06 and 0.03 in VASP.", "The hull is built from a list of measured and predicted phases of these elements, in the same method. Most of those were relaxed by a learned potential and then loosely by DFT, which in a few left the potential's cell as it was.", "In our tests the cohesive energies of Th to Cm missed by up to 1 eV per atom.", "A label such as Cs1 counts that element's sites, in the structure's order.", "The formation energy is relative to bcc Cs, fcc Th and solid Br₂.", "Our list of phases has no other structure of this formula, so none was compared.", "Thorium has no stable isotope, so this crystal is radioactive.", "The gap of a halide in r²SCAN+rVV10 is typically 25 to 35% too narrow, by our tests.", "With spin–orbit coupling a gap in r²SCAN+rVV10 is usually too narrow, so it needn't be nearer the real one than the gap without."], "values": {"formation_energy_eV_per_atom": -2.016, "energy_above_hull_meV_per_atom": 66, "cohesive_energy_eV_per_atom": 3.75, "band_gap_eV": 3.68, "gap_is_direct": true, "least_direct_gap_eV": 3.68, "density_g_per_cm3": 4.18, "volume_Å3_per_atom": 42.95, "magnetic_order": "none", "formation_energy_with_spin_orbit_eV_per_atom": -2.014, "band_gap_with_spin_orbit_eV": 3.53, "least_direct_gap_with_spin_orbit_eV": 3.54, "dimensions_of_bonding": 3, "is_polar": true, "nearest_neighbours_Å": {"Th–Br": 2.87, "Cs–Br": 3.46}, "neighbours": {"Cs1": "7 Br at 3.50 to 3.79 Å", "Cs2": "7 Br at 3.46 to 3.77 Å", "Th": "7 Br at 2.87 to 3.01 Å", "Br1, Br2, Br3, Br4 and Br5": "1 Th at 2.87 to 3.01 Å and 3 Cs at 3.46 to 3.79 Å"}, "lowest_mixture_of_other_formulas": [{"formula": "Cs2ThBr6", "space_group": "P-3m1", "share_of_atoms": 0.818, "formation_energy_eV_per_atom": -2.087, "structure_is_by_analogy": true}, {"formula": "CsBr", "space_group": "Pm-3m", "share_of_atoms": 0.182, "formation_energy_eV_per_atom": -2.06, "structure_is_from": "the Materials Project"}], "energy_above_that_mixture_meV_per_atom": 66}, "structure": {"cell": {"a": 12.094, "b": 10.731, "c": 9.232, "beta": 127.94}, "sites": [["Cs", "2a", 0, 0, 0], ["Cs", "4b", 0.0192, 0.2825, 0.6063], ["Th", "2a", 0.5637, 0, 0.1572], ["Br", "2a", 0.3677, 0, 0.2364], ["Br", "2a", 0.7172, 0, 1.0136], ["Br", "2a", 0.8509, 0, 0.5228], ["Br", "4b", 0.126, 0.2487, 0.317], ["Br", "4b", 0.3743, 0.168, 0.8486]], "relaxed_in": "r²SCAN+rVV10", "before_relaxation": {"source": "a calculated one from the Alexandria database", "space_group": "Cm", "cell": {"a": 12.362, "b": 11.365, "c": 9.267, "beta": 127.89}, "sites": [["Cs", "2a", 0, 0, 0], ["Cs", "4b", 0.0102, 0.2734, 0.5802], ["Th", "2a", 0.5565, 0, 0.1323], ["Br", "2a", 0.3736, 0, 0.2289], ["Br", "2a", 0.7016, 0, 0.9796], ["Br", "2a", 0.8431, 0, 0.4979], ["Br", "4b", 0.1218, 0.26, 0.2901], ["Br", "4b", 0.3676, 0.1594, 0.8277]]}}, "notes_on_the_results": {"notes": ["DFT reaches this structure both by itself and after a learned potential has taken the relaxation's first steps. No distortion of lower symmetry was looked for, except any that an order of spins or orbitals brings, so the crystal may be unstable against one.", "No moments survive from a start with parallel spins.", "The band gap is direct, at the zone-boundary point k = (0, 1, 0). Here k is in the reciprocal axes of the conventional cell."], "on_the_method": {"known_error": "On compounds with a large volume per atom in our tests, it missed measured formation enthalpies by 0.06 eV per atom and volumes by 1.7% on average. Its competing phases and elements may have used any of our builds. Put on one zero, their energies agreed within 0.13 meV per atom in nine of ten, but about one magnetic run in fifty ended in another state."}}, "run_times": {"relaxation_and_ground_state": ["The learned potential PET-MAD, first guess at the structure, which DFT may not use (11 atoms): 17 s on 4 vCPUs (AMD EPYC).", "Our DFT code, r²SCAN+rVV10 single point, 3 runs (11 atoms): from 10 s (16 k-points) to 32 s (24 k-points, spin-polarised) on 4 vCPUs (Intel Xeon), summing to 65 s.", "Our DFT code, r²SCAN+rVV10 relaxation, 3 runs (11 atoms): from 7 s (80 k-points, 2 steps) to 19 s (24 k-points, 6 steps) on 16 vCPUs, summing to 44 s.", "Our DFT code, r²SCAN+rVV10 single point with band energies, 2 runs (11 atoms, 24 k-points): 12 s (bands at 73 k-points) and 17 s (bands at 33 k-points) on 16 vCPUs (Intel Xeon).", "Our DFT code, r²SCAN+rVV10+SOC single point with band energies, 2 runs (11 atoms, 16 k-points): 11 s (with a search for the band edges over many further k-points) and 19 s (bands at 13 k-points) on 16 vCPUs.", "Together these used 33 vCPU-minutes."]}}